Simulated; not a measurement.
{"formula": "C5H3ClN2O2", "space_group": "P2_1/c", "property": "relaxed structure and formation energy", "method": {"name": "r²SCAN+rVV10", "program": "dft", "known_error": "On molecular and organic crystals with hydrogen in our tests, none with a Hubbard U, it put 14 formation energies 0.1 eV per atom below their measured enthalpies, and made volumes 5% too small, on average. Its competing phases and elements may have used any of our builds. Put on one zero, their energies agreed within 0.13 meV per atom in nine of ten, but about one magnetic run in fifty ended in another state."}, "notes": ["The hull is built from a list of measured and predicted phases of these elements, in the same method. Most of those were relaxed by a learned potential and then loosely by DFT, which in a few left the potential's cell as it was.", "The formation energy leaves out zero-point energy, which matters with so much hydrogen.", "The cohesive energy is relative to free atoms, and not to free molecules.", "An organic compound can lie far above the hull and still keep, since its bonds change only over high barriers.", "The groups are judged by their atoms' distances, and leave out bonds to metals.", "A label such as C1 counts that element's sites, in the structure's order.", "The formation energy is relative to graphite, H₂ molecules, O₂ molecules, N₂ molecules and Cl₂ molecules.", "In a crystal of molecules, the gap in r²SCAN+rVV10 was typically 35 to 45% narrower than by G₀W₀ in our tests."], "values": {"formation_energy_eV_per_atom": -0.055, "energy_above_hull_meV_per_atom": 521, "cohesive_energy_eV_per_atom": 4.84, "band_gap_eV": 2.76, "gap_is_direct": true, "least_direct_gap_eV": 2.76, "density_g_per_cm3": 1.81, "volume_Å3_per_atom": 11.21, "magnetic_order": "none", "covalent_groups_of_non_metals_per_formula_unit": {"C5H3ClN2O2": 1}, "dimensions_of_bonding": 0, "is_polar": false, "nearest_neighbours_Å": {"C–H": 1.08, "O–N": 1.22, "C–N": 1.32, "C–C": 1.38, "C–Cl": 1.73}, "neighbours": {"C1 and C3": "1 H at 1.08 to 1.09 Å and 2 C at 1.38 to 1.39 Å (C–C–C 118°)", "C2": "1 H at 1.09 Å, 1 N at 1.34 Å and 1 C at 1.39 Å (N–C–C 123°)", "C4": "1 N at 1.32 Å, 1 C at 1.40 Å (N–C–C 122°) and 1 Cl at 1.73 Å", "C5": "2 C at 1.39 and 1.40 Å and 1 N at 1.46 Å", "H1, H2 and H3": "1 C at 1.08 to 1.09 Å", "O1 and O2": "1 N at 1.22 to 1.23 Å", "N1": "2 C at 1.32 and 1.34 Å (119° apart)", "N2": "2 O at 1.22 and 1.23 Å (124° apart) and 1 C at 1.46 Å", "Cl": "1 C at 1.73 Å"}, "lowest_mixture_of_other_formulas": [{"formula": "NH4Cl", "space_group": "P-43m", "share_of_atoms": 0.346, "formation_energy_eV_per_atom": -0.706, "structure_is_from": "the Materials Project"}, {"formula": "C", "share_of_atoms": 0.301}, {"formula": "CO2", "space_group": "Pa-3", "share_of_atoms": 0.231, "formation_energy_eV_per_atom": -1.384, "structure_is_from": "the Materials Project"}, {"formula": "N2", "space_group": "P4_2/mnm", "share_of_atoms": 0.096, "formation_energy_eV_per_atom": -0.047, "structure_is_from": "the Materials Project"}, {"formula": "C2Cl6", "space_group": "Pnma", "share_of_atoms": 0.026, "formation_energy_eV_per_atom": -0.301, "structure_is_from": "the Materials Project"}], "energy_above_that_mixture_meV_per_atom": 521}, "measured": ["The calculation began from the structure of COD 2225899 (doi:10.1107/S1600536810011955).", "Measured: volume 12.15 Å³/atom (293 K, diffraction)."], "structure": {"cell": {"a": 7.223, "b": 11.943, "c": 7.647, "beta": 117.93}, "sites": [["C", "4e", 0.0389, 0.0596, 0.2643], ["C", "4e", 0.1039, 0.7245, 0.4264], ["C", "4e", 0.1151, 0.6099, 0.4042], ["C", "4e", 0.1982, 0.2409, 0.3664], ["C", "4e", 0.1998, 0.1257, 0.4001], ["H", "4e", 0.036, 0.5294, 0.7915], ["H", "4e", 0.2216, 0.7318, 0.0552], ["H", "4e", 0.2421, 0.5616, 0.5155], ["O", "4e", 0.3101, 0.5107, 0.1388], ["O", "4e", 0.4572, 0.6048, 0.8588], ["N", "4e", 0.0484, 0.2115, 0.7078], ["N", "4e", 0.3625, 0.0699, 0.5734], ["Cl", "4e", 0.381, 0.1685, 0.0356]], "relaxed_in": "r²SCAN+rVV10", "before_relaxation": {"source": "a measured one from the Crystallography Open Database", "space_group": "P2_1/c", "cell": {"a": 7.613, "b": 12.232, "c": 7.84, "beta": 120.11}, "sites": [["C", "4e", 0.0397, 0.0641, 0.2719], ["C", "4e", 0.1115, 0.7246, 0.4104], ["C", "4e", 0.1162, 0.6133, 0.391], ["C", "4e", 0.1876, 0.2412, 0.3767], ["C", "4e", 0.1953, 0.1288, 0.4062], ["H", "4e", 0.043, 0.5104, 0.794], ["H", "4e", 0.214, 0.7407, 0.021], ["H", "4e", 0.227, 0.5739, 0.487], ["O", "4e", 0.3222, 0.5024, 0.1464], ["O", "4e", 0.4649, 0.6075, 0.8678], ["N", "4e", 0.0362, 0.2119, 0.7214], ["N", "4e", 0.3637, 0.0748, 0.576], ["Cl", "4e", 0.3679, 0.1709, 0.0456]]}}, "notes_on_the_results": {"notes": ["DFT reaches this structure both by itself and after a learned potential has taken the relaxation's first steps. No distortion of lower symmetry was looked for, except any that an order of spins or orbitals brings, so the crystal may be unstable against one.", "Its volume ends 8% smaller than in the measured structure from which it began. The calculation leaves out thermal and zero-point expansion.", "The strongest bonds, judged by their lengths, form separate C₅H₃O₂N₂Cl groups, and the shortest contact between those is H–N at 2.26 Å. Between atoms other than H it is O–N at 2.93 Å.", "Another structure of this formula, a measured one (COD 2225471) in space group P1, made of separate C₅H₃O₂N₂Cl molecules whose atoms are bonded differently, lies 19 meV per atom below the crystal. That structure has a formation energy of −0.074 eV per atom and 11.0 Å³ per atom, and is listed with 13 atoms in its primitive cell. On its own mesh of k-points, that structure's gap is 2.8 eV in r²SCAN+rVV10.", "The relaxed crystal is itself among the listed phases, and the Materials Project or the COD lists a sample in its space group.", "No moments survive from a start with parallel spins.", "The band gap is direct, at the zone-boundary point k = (0.5, 0, 0). The valence bands are as high at a point near k = (0.58, 0, −0.19), to within 0.01 eV. Here k is in the reciprocal axes of the conventional cell."]}, "run_times": {"relaxation_and_ground_state": ["The learned potential PET-MAD, first guess at the structure, which DFT may not use (52 atoms): 23 s on 4 vCPUs (AMD EPYC).", "r²SCAN+rVV10 single point, 2 runs (52 atoms, 18 k-points, spin-polarised): 16 to 21 s each on 16 vCPUs (Intel Xeon).", "r²SCAN+rVV10 relaxation, 5 runs (52 atoms): from 12 s (18 k-points, 2 steps) to 32 s (18 k-points, 14 steps) on 16 vCPUs, summing to 1.9 min.", "r²SCAN+rVV10 single point with band energies, 2 runs (52 atoms, 18 k-points): 14 s (bands at 29 k-points) and 19 s (bands at 61 k-points) on 16 vCPUs (AMD EPYC).", "Together these used 50 vCPU-minutes."]}}